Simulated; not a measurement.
{"formula": "Tb7MnBr12", "space_group": "R-3", "property": "effective masses", "method": {"name": "r²SCAN+rVV10 without spin–orbit coupling or phonons, as the bare bands' conductivity masses, averaged over each edge's carriers at 300 K", "program": "Our DFT code and BoltzTraP2 26.3.1", "known_error": "We have no test on magnets or on bands as narrow as its electrons', whose masses depend strongly on the functional, and whose real carriers often hop as small polarons."}, "notes": ["A carrier's mass is the harmonic mean over directions.", "The distance to the next band is the least at one k-point, among the states within 0.1 eV of the edge.", "Real 4f levels, which are left out, can lie within the gap, and then take the place of a band edge.", "The moments are held in their order, which a real crystal may have lost at 300 K. Another order, even of nearly the same energy, can halve or double a heavy mass.", "The remaining notes are on the crystal's structure and ground state.", "Tb is calculated as trivalent, with its 4f electrons held in the core, so their moment and levels are left out. Its PAW file is pslibrary's, regenerated with an added f projector that was set by agreement with VASP.", "Without a U, the gap in r²SCAN+rVV10 of a compound with moments on an open d shell can be several times too narrow.", "r²SCAN+rVV10 can choose the wrong magnetic order, or give one to a crystal that really has none."], "caution": "Some of these results are doubtful; see the notes after them.", "structure": {"cell": {"a": 14.52, "c": 10.101}, "sites": [["Tb", "3a", 0, 0, 0], ["Tb", "18f", 0.0453, 0.1675, 0.3518], ["Mn", "3b", 0, 0, 0.5], ["Br", "18f", 0.0174, 0.5872, 0.1605], ["Br", "18f", 0.0493, 0.179, 0.8427]], "relaxed_in": "r²SCAN+rVV10", "starting_structure": "a calculated one from the Materials Project"}, "values": {"electron_mass_mₑ": 6.4, "electron_masses_by_direction_mₑ": {"in the ab plane": 10, "along c": 3.7}, "electron_density_of_states_mass_mₑ": 7.7, "effective_density_of_conduction_states_at_300_K_per_cm3": 5.4e+20, "distance_to_the_next_conduction_band_of_its_spin_eV": 0.09, "hole_mass_mₑ": 2.4, "hole_masses_by_direction_mₑ": {"in the ab plane": 1.9, "along c": 4.8}, "hole_density_of_states_mass_mₑ": 6.4, "effective_density_of_valence_states_at_300_K_per_cm3": 4e+20, "distance_to_the_next_valence_band_of_its_spin_eV": 0.0}, "ground_state": {"method": "r²SCAN+rVV10", "program": "our DFT code", "energy_above_hull_meV_per_atom": 23, "magnetic_order_without_4f_moments": "antiferromagnetic"}, "notes_on_the_results": {"notes": ["The gap of these bands, 0.38 eV, is well under HSE06's, 0.79, but HSE06 can overstate the gaps of such compounds, so either may be the nearer.", "The real crystal may be a metal, without these band edges.", "The magnetic cell is twice as large as the crystal's primitive cell. That folds the bands, so the next band can be the same one, brought from another wavevector."]}, "run_times": {"this_property": ["Our DFT code, r²SCAN+rVV10 single point with band energies, 7 runs (40 atoms, 32 k-points, spin-polarised): from 39 s (bands at 2 k-points) to 6.1 min (bands at 320 k-points) on 16 vCPUs (AMD EPYC), summing to 22 min.", "BoltzTraP2, band interpolation and Boltzmann transport (40 atoms, 28 bands, 341 irreducible k-points): 14 s on 4 vCPUs (AMD EPYC).", "Together these used 5.8 vCPU-hours."]}}